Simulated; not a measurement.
{"formula": "BaSr7MnTi7O24", "space_group": "R3m", "property": "refractive index and optical absorption", "method": {"name": "r²SCAN+U by independent particles, moved to HSE06's gap, without excitons, local fields, phonons or spin–orbit coupling", "program": "dft", "known_error": "We have no test on magnets, and in our tests on 54 other crystals with direct gaps over 1.2 eV, it missed the refractive index measured below the gap by 3% on average."}, "notes": ["In a magnet one shift for all transitions is crude, and those within an ion's own shell, which colour many such crystals, are missing.", "The onsets share the error of HSE06's gap. In our tests on 44 magnetic insulators of 3d metals, HSE06 missed the measured gap, mostly an edge of absorption, by 0.7 eV on average, and was usually too wide.", "The remaining notes are on the crystal's structure and ground state.", "In our tests on oxides, the gap in r²SCAN with a U missed measured ones by 0.5 eV on average, and was about as often too wide as too narrow.", "r²SCAN+U can choose the wrong magnetic order, or give one to a crystal that really has none."], "structure": {"cell": {"a": 11.054, "c": 13.536}, "sites": [["Ba", "3a", 0, 0, -0.0001], ["Sr", "3a", 0, 0, 0.4972], ["Sr", "9b", 0.1657, 0.8343, 0.3312], ["Sr", "9b", 0.168, 0.832, 0.8323], ["Mn", "3a", 0, 0, 0.2493], ["Ti", "3a", 0, 0, 0.7475], ["Ti", "9b", 0.1659, 0.8341, 0.5815], ["Ti", "9b", 0.168, 0.832, 0.0818], ["O", "9b", 0.0831, 0.9169, 0.6643], ["O", "9b", 0.083, 0.917, 0.1693], ["O", "9b", 0.2488, 0.7512, 0.4966], ["O", "9b", 0.2517, 0.7483, 0.9982], ["O", "18c", 0.0004, 0.2534, 0.9988], ["O", "18c", 0.0847, 0.4176, 0.1651]], "relaxed_in": "r²SCAN+U (U = 1.7 eV on Mn and 1.4 eV on Ti)", "starting_structure": "a calculated one from the Materials Project"}, "values": {"refractive_index_at_long_wavelengths": 2.24, "electronic_permittivity": 5.01, "refractive_index_at_589_nm": 2.33, "birefringence_at_long_wavelengths": 0.001, "birefringence_at_589_nm": 0.001, "abbe_number": 18, "onset_of_direct_absorption_at_1_per_μm_eV": 3.6, "onset_above_band_gap_eV": 0.38, "onset_of_direct_absorption_at_10_per_μm_eV": 3.96, "direct_absorption_at_589_nm_per_μm": 0, "efficiency_of_an_ideal_solar_cell_0.5_μm_thick_by_direct_absorption_percent": 0.8}, "ground_state": {"method": "r²SCAN+U", "program": "dft", "energy_above_hull_meV_per_atom": 9, "magnetic_order": "antiferromagnetic"}, "notes_on_the_results": {"notes": ["Every transition is moved up by 1.11 eV, which makes the least direct gap 3.21 eV, as in HSE06. That is also its band gap. The calculated cell, of 80 atoms, is nearly 16 copies of a smaller one, whose bands it folds together, so the least direct gap here may be an indirect gap of that smaller cell.", "The transition across r²SCAN+U's least direct gap is forbidden or nearly so: its Kane energy 2|p|²/m is under 0.01 eV. The first transition at that point whose mean Kane energy is 1 eV or more lies 0.37 eV higher.", "Direct absorption that is under 1 per μm, but can still matter in a thick piece, begins at the least direct gap of 3.21 eV.", "The polarisations' onsets lie close together: their spread, from where one reaches 1 per μm to where all do, is 0.01 eV.", "Up to 10 eV, the mean ε₂, smoothed by 0.1 eV, has a peak of 8.3 at 5.8 eV."]}, "run_times": {"this_property": ["HSE06 single point (80 atoms, 9 k-points, spin-polarised): 96 s on 32 vCPUs (AMD EPYC).", "r²SCAN+U single point with independent-particle optics (80 atoms, 50 k-points, 698 bands, k·p interpolation between the k-points, spin-polarised): 11 min on 16 vCPUs (AMD EPYC).", "r²SCAN+U single point with independent-particle optics (80 atoms, 50 k-points, 1 k-point for the optics, 268 empty bands, spin-polarised): 7.3 min on 16 vCPUs (AMD EPYC).", "Together these used 5.7 vCPU-hours."]}}